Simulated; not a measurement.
{"formula": "Cs6Ag2Br3Cl", "space_group": "C2/m", "property": "orbital make-up of the electronic states", "method": {"name": "r²SCAN+rVV10, with Löwdin's projections of the states", "program": "our DFT code", "known_error": "In our tests on 61 crystals, our DFT code and VASP agreed within 0.05 eV on a centre and 1 point on a share nine times in ten, but another choice of orbitals often changes a share by 10 to 60% of itself, and typically moves a centre by 0.1 eV, or by 0.3 for an early metal's d and 0.7 for a metal's p."}, "notes": ["Our DFT code projects the states on free atoms' orbitals, made orthogonal by Löwdin's method, and our own script averages over energy, so counts and shares are approximate.", "A shell's centre is the mean energy of the middle 80% of its filled states, over all its element's atoms, and its marks are the means around their 10% and 90% points. Its count includes its share of the bonds, so a formally empty shell has one too.", "Energies are from the valence-band top, and states are counted down to −12 eV, or −17 for Cs 5p, Br 4p and Cl 3p. A shell may have gaps between its marks, so its centre is a mean and needn't be a level. Weight in a distant band can pull a mark far out, and the centre too.", "The shares of the highest filled and the lowest empty state are means over any states that are degenerate with them. Those within 0.3 eV can differ, since a flatter band nearby can outweigh that state.", "The empty d shell of Cs isn't projected on, so the other atoms' shares take in part of that weight.", "These states are calculated without spin–orbit coupling, which would split Br 4p and Cs 5p.", "The remaining notes are on the crystal's structure and ground state.", "r²SCAN+rVV10 puts Cu's and Ag's filled d levels too high, so such a compound's gap is typically 1 to 2 eV too narrow, and can close."], "caution": "Some of these results are doubtful; see the notes after them.", "structure": {"cell": {"a": 22.381, "b": 5.093, "c": 10.308, "beta": 103.99}, "sites": [["Cs", "4i", 0.1639, 0, 0.0957], ["Cs", "4i", 0.1627, 0, 0.5806], ["Cs", "4i", 0.4979, 0, 0.7392], ["Ag", "4i", 0.3325, 0, 0.1593], ["Br", "2a", 0, 0, 0], ["Br", "4i", 0.3313, 0, 0.6585], ["Cl", "2c", 0, 0, 0.5]], "relaxed_in": "r²SCAN+rVV10", "starting_structure": "a calculated one from the Alexandria database"}, "values": {"filled_shells": {"Cs 5p": {"electrons_per_atom": 6.0, "centre_eV": -8.71, "lower_mark_eV": -8.9, "upper_mark_eV": -8.6}, "Ag 4d": {"electrons_per_atom": 10.0, "centre_eV": -2.9, "lower_mark_eV": -3.0, "upper_mark_eV": -2.8}, "Br 4p": {"electrons_per_atom": 5.8, "centre_eV": -2.71, "lower_mark_eV": -3.0, "upper_mark_eV": -2.6}, "Cl 3p": {"electrons_per_atom": 5.8, "centre_eV": -3.03, "lower_mark_eV": -3.1, "upper_mark_eV": -2.8}}, "shares_within_0.3_eV_of_the_valence_band_top_percent": {"Br 4p": 1, "the rest": 98}, "shares_within_0.3_eV_of_the_conduction_band_bottom_percent": {"Br 4p": 2, "the rest": 98}, "shares_of_the_highest_filled_state_percent": {"Br 4p": 1, "the rest": 99}, "shares_of_the_lowest_empty_state_percent": {"Cl 3p": 1, "the rest": 99}}, "ground_state": {"method": "r²SCAN+rVV10", "program": "our DFT code", "energy_above_hull_meV_per_atom": 116, "magnetic_order": "none"}, "notes_on_the_results": {"notes": ["The highest energy at which Cs 5p holds most of the states is −8.57 eV, and the next band begins 5.35 eV above that.", "The rest of the states lies in shells that aren't named, such as most elements' outer s, or in no orbital, as between the atoms. At the valence-band top and conduction-band bottom it is so large that the named shells are a poor description. Most metals' empty p shells aren't projected on, so their neighbours' counts and shares take in part of that weight."]}, "run_times": {"this_property": ["Our DFT code, r²SCAN+rVV10 single point with density of states (12 atoms, 75 k-points, 726-point k-mesh for the density of states): 41 s on 16 vCPUs (AMD EPYC)."]}}